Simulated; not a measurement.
{"formula": "In2CrPuO8", "space_group": "Cmmm", "property": "magnetic ordering temperature, exchange couplings and magnons", "method": {"name": "r²SCAN+U (U = 1 eV on Cr and 1 eV on Pu) fit to collinear orders' energies, with a classical Monte Carlo", "program": "The DFT code and UppASD 6.0.2", "known_error": "On oxides and fluorides with a U it was mostly too low, and came within a quarter of the measured ordering temperature for 7 of 9 in our first test but only 1 of 11 in a second, where it gave 0.1 to 2 times the measured one, and it was far too high for a ferromagnetic iodide."}, "notes": ["The couplings are from the energies of collinear orders, with the relaxed crystal held. 19 runs were made, in cells of up to 24 atoms. The k-meshes have 72 to 144 points.", "The Curie–Weiss temperature is much rougher than an ordering temperature, and can have the wrong sign where couplings compete.", "With the same couplings, quantum spins S would have mean-field and Curie–Weiss temperatures (S + 1)/S times as large as these classical ones.", "With a U the couplings and magnons may still be too strong. Classical spins order too low, which can hide that in the temperature.", "The remaining notes are on the crystal's structure and ground state.", "In our tests on oxides, the gap in r²SCAN with a U missed measured ones by 0.5 eV on average, and was about as often too wide as too narrow.", "r²SCAN+U can choose the wrong magnetic order, or give one to a crystal that really has none."], "caution": "Some of these results are doubtful; see the notes after them.", "values": {"curie_temperature_K": null}, "structure": {"cell": {"a": 6.7, "b": 6.882, "c": 6.425}, "sites": [["In", "4k", 0, 0, 0.2375], ["Cr", "2b", 0.5, 0, 0], ["Pu", "2c", 0.5, 0, 0.5], ["O", "4g", 0.2224, 0, 0], ["O", "4h", 0.1965, 0, 0.5], ["O", "8n", 0, 0.3181, 0.2365]], "relaxed_in": "r²SCAN+U (U = 1 eV on Cr and 1 eV on Pu)", "starting_structure": "a calculated one from the Alexandria database"}, "ground_state": {"method": "r²SCAN+U", "program": "dft", "energy_above_hull_meV_per_atom": 127, "magnetic_order": "ferromagnetic"}, "notes_on_the_results": {"notes": ["Because of the f moments of Pu, none of the figures below is given as a value.", "They are fitted to E = −Σ J e·e over pairs of unit vectors, so a positive J favours parallel spins. There are 9 couplings, out to 7.4 Å, which take in those of longer bonds. Of the couplings, 3 are too small to tell from none, and taken as none. The fit has no separate term for 2 bonds within that reach, the shortest at 6.88 Å, so their couplings are either missing or taken in by others. The fit misses the energies by 0.40 meV per spin, where those energies span 110 meV per spin. The spins are Cr 2.0 and Pu 2.0 μB, by the orders' net moments. Spin–orbit coupling is left out, and the functional describes the f moments of Pu badly, so what follows may be far from the truth.", "The chief couplings in meV, each with the first atom's number of such neighbours: Cr–Pu +51.3 (2 at 3.21 Å), +0.5 (8 at 5.78 Å), +0.25 (4 at 7.43 Å); Pu–Pu +0.37 (4 at 4.80 Å), −1.5 (2 at 6.70 Å); Cr–Cr +2.8 (2 at 6.42 Å).", "All of one atom's couplings add up to: Cr +113, Pu +106 meV.", "In the model this order is stable against every small turn, so no spiral, canting or other order lies lower.", "In a classical Monte Carlo (UppASD) it orders at 117 K, against 425 K in mean field. The Curie–Weiss temperature is +425 K for these classical spins.", "Magnons, by UppASD's linear spin-wave theory without anisotropy: their band is 216 meV wide, and the stiffness D of ħω = Dq² is 66 meV Å², the geometric mean of three principal values that run from 16 to 610. That is an exchange stiffness A of 0.72 pJ/m.", "The remaining notes are on the crystal's structure and ground state.", "The ground state's moments on plutonium are the spins alone, without the orbital moments that spin–orbit coupling brings. The real moments on plutonium, and their order, may be quite different, or they may vanish.", "The gap depends on the magnetic order: on the k-points of the final runs in r²SCAN+U, an order with opposed spins at +1.9 meV per Cr or Pu atom has a gap about 0.3 eV wider than the given order's."]}, "run_times": {"this_property": ["r²SCAN+U single point, 17 runs (24 atoms, 72 k-points, spin-polarised): 19 to 73 s each on 16 vCPUs (Intel Xeon), summing to 9.8 min.", "r²SCAN+U single point, 2 runs (12 atoms, 144 k-points, spin-polarised): 49 to 71 s each on 4 vCPUs (Intel Xeon).", "UppASD, classical Heisenberg Monte Carlo temperature scan with the model's ground state and spin waves (2 spins and 18 couplings per cell, supercells of some thousands of spins): 14 s on 16 vCPUs (Intel Xeon).", "Together these used 2.8 vCPU-hours."]}}